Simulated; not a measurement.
{"formula": "RbTlTiO3", "space_group": "Cmcm", "property": "relaxed structure and formation energy", "method": {"name": "r²SCAN", "program": "our DFT code", "known_error": "On oxides and halides in our tests, it missed measured formation enthalpies by 0.07 eV per atom and volumes by 1% on average. Its competing phases and elements may have used any of our builds. Put on one zero, their energies agreed within 0.13 meV per atom in nine of ten, but about one magnetic run in fifty ended in another state."}, "notes": ["A learned potential took the relaxation's first steps, and DFT finished it. No distortion of lower symmetry was looked for, except any that an order of spins or orbitals brings, so the crystal may be unstable against one.", "The values with spin–orbit coupling rest on a further run, with no atom moved. All the others leave it out. In our tests on six compounds, our DFT code and VASP differed by 0.01 eV per atom on average in the coupling's effect on the formation energy.", "The hull is built from a list of measured and predicted phases of these elements, in the same method. Most of those were relaxed by a learned potential and then loosely by DFT, which in a few left the potential's cell as it was.", "In our tests the cohesive energies of 22 transition metals missed by 0.4 eV per atom on average, and a compound carries its elements' errors in proportion.", "Without spin–orbit coupling, which lowers free atoms of Tl, Pb, Bi and Po, the cohesive energy is too high.", "A label such as O1 counts that element's sites, in the structure's order.", "The formation energy is relative to bcc Rb, hcp Tl, ω-Ti (lower in r²SCAN than its usual form) and O₂ molecules.", "Our list of phases has no other structure of this formula, so none was compared.", "In a wide-gap oxide of Ti, V, Nb, Ta, Mo or W, the gap in r²SCAN is typically 0 to 15% below the measured edge of absorption, by our tests."], "structure": {"cell": {"a": 5.664, "b": 15.044, "c": 5.398}, "sites": [["Rb", "4c", 0, 0.2454, 0.25], ["Tl", "4c", 0, 0.5901, 0.25], ["Ti", "4c", 0, 0.9557, 0.25], ["O", "4c", 0, 0.8398, 0.25], ["O", "8e", 0.2214, 0, 0]], "relaxed_in": "r²SCAN", "before_relaxation": {"source": "a calculated one, made by putting other elements into a structure from the Materials Project or the Crystallography Open Database and relaxing it with the learned potential PET-OMat", "space_group": "Cmcm", "cell": {"a": 5.846, "b": 14.997, "c": 5.484}, "sites": [["Rb", "4c", 0, 0.2454, 0.25], ["Tl", "4c", 0, 0.5886, 0.25], ["Ti", "4c", 0, 0.9557, 0.25], ["O", "4c", 0, 0.8383, 0.25], ["O", "8e", 0.2161, 0, 0]]}}, "values": {"formation_energy_eV_per_atom": -2.333, "energy_above_hull_meV_per_atom": 17, "cohesive_energy_eV_per_atom": 5.01, "band_gap_eV": 3.26, "gap_is_direct": false, "least_direct_gap_eV": 3.6, "density_g_per_cm3": 5.57, "volume_Å3_per_atom": 19.17, "magnetic_order": "none", "formation_energy_with_spin_orbit_eV_per_atom": -2.312, "band_gap_with_spin_orbit_eV": 3.22, "least_direct_gap_with_spin_orbit_eV": 3.52, "dimensions_of_bonding": 3, "is_polar": false, "nearest_neighbours_Å": {"Ti–O": 1.74, "Tl–O": 2.48, "Rb–O": 2.99}, "neighbours": {"Rb": "4 O (2 at 2.99 and 2 at 3.17 Å) [RbO₄, with angles of 101, 127 and 129°]", "Tl": "4 O at 2.48 Å [TlO₄, all to one side, with angles of 66, 79 and 114°]", "Ti": "5 O (1 at 1.74 and 4 at 1.96 Å) [TiO₅ square pyramid]", "O1": "1 Ti at 1.74 Å and 4 Rb (2 at 2.99 and 2 at 3.17 Å)", "O2": "2 Ti at 1.96 Å (100° apart) and 2 Tl at 2.48 Å"}, "shortest_distances_of_other_pairs_Å": {"Ti–Ti": 3.01, "Tl–Ti": 3.48, "Rb–Tl": 3.66, "Tl–Tl": 3.82, "Rb–Rb": 3.91}, "lowest_mixture_of_other_formulas": [{"formula": "Tl2TiO3", "space_group": "Pnma", "share_of_atoms": 0.5, "formation_energy_eV_per_atom": -2.076, "structure_is_from": "the Materials Project"}, {"formula": "Rb2TiO3", "space_group": "Cmcm", "share_of_atoms": 0.5, "formation_energy_eV_per_atom": -2.622, "structure_is_by_analogy": true}], "energy_above_that_mixture_meV_per_atom": 17}, "notes_on_the_results": {"notes": ["Through its 4 O, Tl shares edges with 2 Tl and 2 Ti, and corners with 4 Ti. Through its 5 O, Ti shares edges with 2 Tl and 2 Ti, and corners with 4 Tl. That count leaves out Rb.", "No moments survive from a start with parallel spins.", "The band gap is indirect, from a point near k = (0.45, 0.14, 0.36) to the zone-boundary point k = (0, 1, 0). The least direct gap lies at a point near k = (0.48, 0.11, 0). Here k is in the reciprocal axes of the conventional cell."]}, "run_times": {"relaxation_and_ground_state": ["Our DFT code, r²SCAN single point, 3 runs (12 atoms): from 11 s (36 k-points) to 26 s (200 k-points) on 4 vCPUs (Intel Xeon), summing to 54 s.", "Our DFT code, r²SCAN relaxation (12 atoms, 48 k-points, 6 steps): 28 s on 4 vCPUs (Intel Xeon).", "Our DFT code, r²SCAN single point with band energies, 3 runs (12 atoms, 36 k-points): from 14 s (bands at 15 k-points) to 28 s (bands at 73 k-points) on 4 vCPUs (Intel Xeon), summing to 63 s.", "Our DFT code, r²SCAN+SOC single point with band energies (12 atoms, 36 k-points, bands at 12 k-points): 13 s on 16 vCPUs (Intel Xeon).", "Together these used 13 vCPU-minutes."]}}